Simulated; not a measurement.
{"material": "amorphous Ba₀.₇Sc₀.₃O₁.₁₅ on 4H-SiC", "family": "amorphous insulators on GaN and silicon carbide", "design": {"channel": "4H-SiC", "host": "Ba", "guest": "Sc", "share": 0.3, "nitrogen": 0}, "what": "one cell of amorphous Ba₀.₇Sc₀.₃O₁.₁₅", "formula": "Ba32Sc14O53", "method": "Quenched from the melt with the learned potential PET-MAD, which also gave the vibrations, and relaxed with its cell in r²SCAN (our DFT code). The gap with vibrations is from one snapshot, so its difference from the gap at rest is noisy. A gap is at Γ. It passes over one filled level for every 20 anions, and up to as many empty ones that are spread over fewer than ten atoms. Our DFT code is version 0.2.0, and VASP is version 6.6.1, in our patched build r10. PET-MAD gives forces in two ways, as the gradient of its energy and by a quicker direct prediction, which needn't agree with it. This cell was quenched with the gradient, and the glasses in the method's own check against measurements with the direct forces. The optical permittivity is from r²SCAN in VASP.", "check_against_measurements": {"summary": "Barriers for holes were compared with 18 photoemission values from three groups, mostly of simple oxides on GaN. A change of insulator within one group's values was 0.63 eV off, against 1.03 eV for predicting no change, but among the metal oxides alone it was hardly better than predicting no change. Barriers for electrons failed the same check (1.6 eV off, no better than no change), and oxynitrides, the interface's own dipole and the other properties are unchecked.", "properties": {"barrier for holes": {"bar": "missed, with an error in a change of 0.63 eV, where 0.5 was allowed and predicting no change gives 1.03", "least_change_taken_as_resolved": "0.65 eV"}}, "failed": {"barrier for electrons": "an error in a change of 1.63 eV, against a bar of 0.50 and 1.60 for predicting no change"}}, "known_limit": "Against 12 measured cases on GaN and SiC, ten of this method's conduction edges were within about 0.8 eV, as often high as low. MgO's was about 3 eV too low, and that of an oxide of Al and Ti 1.5 eV too high. So a change in the barrier for electrons between insulators was no better than predicting none.", "caveats": ["By our own rule, a cell is partly crystallised if its cations' strongest Bragg peak is over half a perfect crystal's. Glassy ones have 0.15 to 0.4 of it, and some lie between.", "The hybrid's gaps of these glasses can miss those of real films by about 2 eV either way. Silica's is 9.9 eV against a measured 8.9 (Afanas'ev and Stesmans, 2000), and MgO's barriers on GaN are 2.3 eV for holes and 0.1 for electrons, against a measured 1.2 and 2.8 (Supardan and colleagues, 2019)."], "quench_ps": 14.1, "partly_crystallised": false, "density_g_cm3": 4.686, "optical_permittivity_zz": 3.481, "gap_ev": {"r2scan": 2.695, "hse06": 3.571, "dielectric_dependent_pbe0": 4.585, "dielectric_dependent_pbe0_with_vibrations": 4.29}, "cations": {"Ba": {"anions_around": 5.344, "median_bond_angstrom": 2.707}, "Sc": {"anions_around": 4.286, "median_bond_angstrom": 2.002}}, "largest_force_left_ev_angstrom": 0.04, "structure_from_learned_potential": {"lattice_angstrom": [[12.817, 0.0, 0.0], [0.0, 12.817, 0.0], [0.0, 0.0, 12.817]], "sites_fractional": [["O", 0.7909, 0.6454, 0.7412], ["Ba", 0.897, 0.2559, 0.0376], ["Ba", 0.192, 0.6379, 0.326], ["Ba", 0.7078, 0.6933, 0.9751], ["Sc", 0.9238, 0.7668, 0.4253], ["O", 0.1391, 0.0852, 0.3654], ["Sc", 0.388, 0.8294, 0.3855], ["Ba", 0.2342, 0.9179, 0.0903], ["Ba", 0.3655, 0.5626, 0.0877], ["Sc", 0.6977, 0.1775, 0.3068], ["O", 0.9797, 0.8985, 0.3592], ["O", 0.8159, 0.8157, 0.5208], ["Ba", 0.7784, 0.9595, 0.0562], ["Ba", 0.6562, 0.4367, 0.0882], ["O", 0.8791, 0.2141, 0.8348], ["O", 0.0842, 0.5802, 0.1693], ["O", 0.9342, 0.6664, 0.9188], ["O", 0.5735, 0.2006, 0.4021], ["Ba", 0.9446, 0.1024, 0.278], ["O", 0.5759, 0.5507, 0.2524], ["Ba", 0.8752, 0.4814, 0.8471], ["Ba", 0.6345, 0.9556, 0.8202], ["O", 0.2274, 0.0091, 0.909], ["O", 0.3568, 0.195, 0.1774], ["O", 0.6813, 0.1151, 0.9367], ["Sc", 0.7223, 0.2237, 0.8332], ["O", 0.0078, 0.3983, 0.7243], ["Sc", 0.8812, 0.7547, 0.8034], ["O", 0.3302, 0.2567, 0.9063], ["Ba", 0.4948, 0.4252, 0.8678], ["O", 0.3257, 0.2544, 0.4558], ["O", 0.2183, 0.74, 0.6945], ["Ba", 0.5061, 0.7824, 0.1428], ["O", 0.0297, 0.4168, 0.9641], ["Sc", 0.4936, 0.6152, 0.3798], ["O", 0.1239, 0.9375, 0.559], ["O", 0.3351, 0.5488, 0.8522], ["Ba", 0.4356, 0.7353, 0.8805], ["Sc", 0.3377, 0.2912, 0.0579], ["Sc", 0.2658, 0.1343, 0.8318], ["O", 0.0726, 0.8444, 0.0235], ["Sc", 0.9913, 0.2468, 0.7357], ["Ba", 0.191, 0.4022, 0.8278], ["O", 0.584, 0.8545, 0.9736], ["Sc", 0.0961, 0.7956, 0.6242], ["O", 0.6866, 0.0549, 0.206], ["Ba", 0.4043, 0.0849, 0.3435], ["O", 0.6606, 0.1962, 0.6936], ["O", 0.4316, 0.7214, 0.4954], ["Ba", 0.7964, 0.2682, 0.5287], ["O", 0.6996, 0.3644, 0.894], ["O", 0.6329, 0.6903, 0.4027], ["Ba", 0.0219, 0.9934, 0.9046], ["O", 0.5445, 0.5907, 0.975], ["O", 0.0444, 0.7027, 0.5064], ["O", 0.3157, 0.7543, 0.0332], ["O", 0.3358, 0.1088, 0.6964], ["O", 0.7922, 0.5634, 0.1493], ["O", 0.4716, 0.9086, 0.2796], ["Ba", 0.3311, 0.9147, 0.6607], ["O", 0.1305, 0.1915, 0.7783], ["O", 0.8643, 0.4509, 0.4994], ["O", 0.0228, 0.3293, 0.186], ["O", 0.8572, 0.6576, 0.3421], ["O", 0.2394, 0.3992, 0.1061], ["Ba", 0.05, 0.4926, 0.5593], ["Ba", 0.587, 0.8194, 0.5636], ["Ba", 0.8918, 0.9983, 0.5618], ["Ba", 0.5, 0.166, 0.5873], ["O", 0.8265, 0.2627, 0.3238], ["Ba", 0.5536, 0.1382, 0.0813], ["Sc", 0.3037, 0.4042, 0.4888], ["O", 0.4326, 0.4878, 0.4543], ["Ba", 0.6846, 0.9111, 0.3373], ["O", 0.6339, 0.2708, 0.1941], ["Ba", 0.9483, 0.71, 0.1208], ["O", 0.3869, 0.6853, 0.2888], ["Ba", 0.1879, 0.2712, 0.285], ["Sc", 0.7165, 0.6468, 0.2619], ["O", 0.4617, 0.3762, 0.0578], ["Ba", 0.8975, 0.4469, 0.2999], ["O", 0.1831, 0.4448, 0.4013], ["Sc", 0.0888, 0.4402, 0.1012], ["O", 0.4385, 0.949, 0.4943], ["O", 0.9709, 0.1847, 0.5964], ["O", 0.4973, 0.8408, 0.7271], ["O", 0.8057, 0.87, 0.87], ["Ba", 0.7619, 0.6057, 0.5482], ["O", 0.9377, 0.0769, 0.0765], ["O", 0.0089, 0.824, 0.7452], ["O", 0.7822, 0.0686, 0.4198], ["Ba", 0.177, 0.1538, 0.5685], ["Ba", 0.1406, 0.7101, 0.899], ["Ba", 0.3529, 0.6064, 0.6504], ["O", 0.7171, 0.7785, 0.1788], ["Sc", 0.1251, 0.9375, 0.4022], ["O", 0.2378, 0.8497, 0.3497], ["O", 0.2506, 0.4392, 0.6276], ["Ba", 0.4907, 0.353, 0.2978]]}, "structure_after_r2scan": {"lattice_angstrom": [[12.792, -0.228, 0.064], [-0.228, 12.687, -0.105], [0.064, -0.105, 12.826]], "sites_fractional": [["O", 0.8834, 0.6258, 0.7062], ["Ba", 0.8624, 0.2344, 0.0833], ["Ba", 0.1913, 0.6496, 0.3389], ["Ba", 0.7063, 0.686, 0.0029], ["Sc", 0.9224, 0.7671, 0.4202], ["O", 0.1302, 0.074, 0.3661], ["Sc", 0.4088, 0.8444, 0.3806], ["Ba", 0.2564, 0.9234, 0.082], ["Ba", 0.3907, 0.5509, 0.1155], ["Sc", 0.7124, 0.189, 0.3197], ["O", 0.0029, 0.8599, 0.3218], ["O", 0.8175, 0.8396, 0.4996], ["Ba", 0.7724, 0.9566, 0.0596], ["Ba", 0.6586, 0.4246, 0.0907], ["O", 0.8946, 0.1733, 0.8607], ["O", 0.0876, 0.5974, 0.1822], ["O", 0.8856, 0.715, 0.9275], ["O", 0.6067, 0.2491, 0.4285], ["Ba", 0.9283, 0.0571, 0.2982], ["O", 0.5624, 0.55, 0.2516], ["Ba", 0.8969, 0.4958, 0.8684], ["Ba", 0.5987, 0.9615, 0.8228], ["O", 0.2436, 0.0151, 0.9081], ["O", 0.3228, 0.1652, 0.1583], ["O", 0.6809, 0.1116, 0.9599], ["Sc", 0.7418, 0.2034, 0.8492], ["O", 0.9998, 0.3849, 0.7461], ["Sc", 0.8662, 0.762, 0.7821], ["O", 0.3396, 0.262, 0.8992], ["Ba", 0.5058, 0.3992, 0.8689], ["O", 0.2959, 0.2652, 0.4128], ["O", 0.1961, 0.7418, 0.698], ["Ba", 0.503, 0.7965, 0.1353], ["O", 0.09, 0.5216, 0.9403], ["Sc", 0.4822, 0.6228, 0.3785], ["O", 0.1228, 0.941, 0.5634], ["O", 0.3797, 0.5241, 0.7959], ["Ba", 0.4442, 0.7024, 0.8736], ["Sc", 0.3312, 0.2808, 0.0558], ["Sc", 0.2804, 0.1345, 0.8202], ["O", 0.0865, 0.8523, 0.0319], ["Sc", 0.995, 0.2319, 0.7553], ["Ba", 0.2065, 0.405, 0.8116], ["O", 0.6039, 0.8591, 0.9806], ["Sc", 0.0779, 0.8066, 0.6335], ["O", 0.7125, 0.0585, 0.217], ["Ba", 0.3411, 0.0841, 0.334], ["O", 0.6903, 0.1461, 0.7111], ["O", 0.4266, 0.7305, 0.4917], ["Ba", 0.8125, 0.2625, 0.5381], ["O", 0.7239, 0.3533, 0.8956], ["O", 0.6287, 0.6781, 0.4149], ["Ba", 0.0377, 0.0077, 0.9199], ["O", 0.5445, 0.5672, 0.9838], ["O", 0.0454, 0.7194, 0.5023], ["O", 0.326, 0.7422, 0.0233], ["O", 0.3453, 0.1045, 0.6809], ["O", 0.7858, 0.567, 0.1548], ["O", 0.4651, 0.938, 0.2589], ["Ba", 0.3312, 0.9058, 0.6341], ["O", 0.1414, 0.1898, 0.7811], ["O", 0.866, 0.447, 0.4973], ["O", 0.0089, 0.3642, 0.1325], ["O", 0.8476, 0.6461, 0.3555], ["O", 0.24, 0.3974, 0.1051], ["Ba", 0.0301, 0.5088, 0.5886], ["Ba", 0.6004, 0.8051, 0.5817], ["Ba", 0.8491, 0.9954, 0.627], ["Ba", 0.5408, 0.1335, 0.5728], ["O", 0.8575, 0.2511, 0.3057], ["Ba", 0.5485, 0.1216, 0.1094], ["Sc", 0.2612, 0.4072, 0.4616], ["O", 0.3846, 0.5037, 0.4279], ["Ba", 0.6702, 0.9216, 0.355], ["O", 0.6394, 0.2654, 0.2046], ["Ba", 0.9593, 0.7359, 0.1369], ["O", 0.3939, 0.7061, 0.2845], ["Ba", 0.1427, 0.2696, 0.2567], ["Sc", 0.7097, 0.6444, 0.2705], ["O", 0.4638, 0.3529, 0.0761], ["Ba", 0.9216, 0.4589, 0.2995], ["O", 0.1366, 0.4472, 0.3838], ["Sc", 0.1054, 0.4756, 0.0851], ["O", 0.4886, 0.95, 0.4851], ["O", 0.9706, 0.1708, 0.6159], ["O", 0.4753, 0.8276, 0.7267], ["O", 0.7422, 0.8452, 0.7474], ["Ba", 0.7664, 0.595, 0.5426], ["O", 0.9434, 0.0667, 0.0995], ["O", 0.985, 0.8614, 0.7467], ["O", 0.7601, 0.0825, 0.4408], ["Ba", 0.1677, 0.1547, 0.5678], ["Ba", 0.1433, 0.7164, 0.9034], ["Ba", 0.3338, 0.6083, 0.6278], ["O", 0.71, 0.7811, 0.1944], ["Sc", 0.1216, 0.9263, 0.4083], ["O", 0.2613, 0.8798, 0.3776], ["O", 0.2199, 0.433, 0.6071], ["Ba", 0.4915, 0.351, 0.315]]}, "run_times": ["r²SCAN and HSE06 on the channel's crystal in our DFT code (8 atoms): 8 s on 16 vCPUs (Intel Xeon).", "melt and quench of the insulator on the channel with PET-MAD, 10 runs (266 atoms): 662 to 1,592 s each on 16 vCPUs (AMD EPYC, Intel Xeon).", "r²SCAN relaxation of the stack in our DFT code, 10 runs (362 atoms): 300 to 549 s each on 16 vCPUs (AMD EPYC, Intel Xeon).", "melt, quench and vibrations of the glass with PET-MAD, on its energy's gradient, 6 runs (99 atoms): 2,671 to 3,011 s each on 4 vCPUs (AMD EPYC).", "r²SCAN relaxation of the glass in our DFT code, 6 runs (99 atoms): 139 to 672 s each on 16 vCPUs (AMD EPYC, Intel Xeon).", "levels of the glass in our DFT code, once with HSE06 and twice with dielectric-dependent PBE0, 6 runs (99 atoms): 360 to 432 s each on 16 vCPUs (AMD EPYC)."]}